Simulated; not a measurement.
{"material": "amorphous As₃₁Sb₁₅Se₅₄", "family": "chalcogenide glasses", "design": {"Ge": 0, "As": 31, "Sb": 15, "Si": 0, "Ga": 0, "chalcogens": {"Se": 100}}, "nominal_atomic_percent": {"As": 31, "Sb": 15, "Se": 54.0}, "method": "One small cell of this glass, which a learned potential quenched from the melt. r²SCAN-D3 in the DFT code relaxed the atoms without spin, in a cell whose volume the potential had set, and HSE06 was run on the result. A gap lies between a cell's highest filled and lowest empty levels at Γ. The gap without tail states leaves about four orbitals per hundred atoms out of each band. The formation energy is from the elements' crystals, with no correction. The quench is many orders of magnitude faster than any real melt's, and the glass has no hydrogen or pores, so a deposited film may be denser or lighter. This composition may crystallise or unmix when it is really melted. In tests r²SCAN-D3 lowered the potential's resting cells by 20 to 75 meV/atom, so the potential's structures are approximate. No glass with Sb and without Ge was compared with measurements. In such selenides this potential has given Sb four Se at 2.72 Å, where measured Ge–Ga–Sb–Se glasses have three at 2.58 Å, so this network may be its artefact.", "check_against_measurements": "None of these values has been checked against measurements.", "atoms_in_the_cell": {"As": 26, "Sb": 12, "Se": 45}, "shows_crystalline_order": false, "formation_energy_ev_per_atom": -0.064, "r2scan_gap_ev": 1.178, "r2scan_gap_without_tail_states_ev": 1.537, "hse06_gap_ev": 1.587, "hse06_gap_without_tail_states_ev": 1.978, "relaxation": {"converged": true, "steps": 27, "energy_change_ev": -2.959, "largest_force_left_ev_per_angstrom": 0.056}, "structure_from_the_learned_potential": {"cubic_cell_side_angstrom": 13.616, "positions_angstrom": {"As": [[7.021, 1.798, 5.879], [10.816, 9.049, 0.93], [11.477, 1.86, 1.731], [1.42, 4.893, 7.572], [11.031, 11.339, 1.996], [1.173, 1.81, 8.735], [0.857, 3.669, 0.307], [0.891, 9.599, 12.588], [7.767, 12.04, 1.342], [11.851, 13.456, 9.541], [3.94, 8.923, 11.775], [9.564, 5.783, 0.002], [3.842, 8.456, 0.694], [5.587, 12.014, 10.544], [7.91, 2.475, 0.027], [12.313, 4.215, 1.396], [8.205, 3.383, 11.241], [9.288, 10.804, 10.458], [2.731, 11.693, 4.8], [13.233, 6.639, 10.877], [5.776, 9.101, 8.849], [8.963, 10.875, 3.243], [0.235, 9.165, 2.417], [13.458, 7.378, 13.281], [8.056, 8.421, 8.103], [3.002, 11.563, 8.216]], "Sb": [[7.068, 8.166, 2.086], [5.989, 4.129, 7.126], [10.185, 2.275, 7.413], [11.95, 9.807, 9.855], [11.211, 8.816, 5.099], [6.569, 12.93, 4.649], [5.144, 7.662, 5.53], [8.735, 5.309, 5.122], [0.65, 6.086, 4.141], [1.027, 0.678, 2.49], [4.218, 3.873, 12.002], [4.608, 0.537, 0.043]], "Se": [[12.48, 10.802, 12.198], [9.299, 12.481, 4.911], [6.238, 8.565, 11.173], [11.511, 0.016, 7.168], [2.653, 5.142, 5.523], [11.322, 4.32, 12.824], [8.372, 5.045, 7.688], [8.533, 9.11, 0.11], [11.007, 7.549, 10.699], [13.128, 0.805, 0.34], [5.392, 6.647, 0.764], [7.982, 5.671, 11.769], [0.071, 2.926, 10.589], [8.55, 4.24, 1.559], [4.434, 13.391, 8.889], [9.106, 2.618, 4.817], [10.681, 7.533, 2.846], [7.971, 1.001, 7.908], [2.067, 3.067, 2.294], [1.502, 12.649, 6.679], [8.831, 10.707, 8.131], [2.987, 3.424, 8.718], [11.49, 2.142, 10.22], [6.125, 5.183, 4.638], [9.628, 13.155, 10.47], [6.012, 3.142, 10.242], [5.282, 10.061, 1.796], [2.967, 1.602, 11.978], [1.755, 6.007, 0.154], [5.57, 3.03, 0.55], [0.784, 8.426, 9.807], [2.084, 8.199, 3.616], [12.99, 10.558, 4.229], [9.858, 12.637, 0.324], [12.921, 7.094, 6.132], [12.535, 1.422, 3.846], [3.759, 11.343, 11.984], [4.766, 7.044, 8.06], [3.889, 0.021, 4.07], [7.622, 8.525, 5.738], [7.177, 0.506, 2.409], [4.346, 10.72, 6.334], [6.609, 13.6, 12.071], [0.082, 2.982, 6.914], [1.371, 10.788, 1.097]]}}, "structure_relaxed_by_dft": {"cubic_cell_side_angstrom": 13.616, "positions_angstrom": {"As": [[7.383, 1.771, 5.251], [11.025, 9.168, 0.864], [12.036, 1.534, 1.9], [1.608, 5.11, 7.955], [10.944, 11.486, 1.89], [0.402, 1.819, 7.679], [0.977, 3.812, 0.336], [0.825, 9.116, 12.324], [7.661, 11.764, 1.072], [11.677, 13.295, 9.438], [4.036, 8.979, 12.101], [9.899, 5.739, 13.234], [4.029, 8.506, 0.981], [5.777, 11.946, 10.724], [7.727, 2.696, 0.031], [12.406, 3.998, 1.49], [8.147, 3.183, 11.196], [9.349, 10.697, 10.296], [2.067, 12.039, 5.367], [13.154, 6.497, 10.443], [5.739, 9.075, 9.028], [8.904, 10.756, 3.085], [0.438, 9.787, 2.743], [13.079, 7.055, 12.878], [7.875, 8.263, 7.998], [3.194, 11.243, 8.607]], "Sb": [[7.354, 7.827, 2.13], [5.648, 3.566, 6.217], [9.843, 2.962, 7.621], [11.925, 10.068, 9.712], [11.032, 8.822, 5.0], [6.374, 13.005, 4.569], [4.382, 8.103, 5.772], [8.506, 5.606, 5.087], [0.337, 6.002, 4.461], [1.884, 0.904, 2.449], [3.882, 3.652, 11.306], [4.648, 0.567, 0.09]], "Se": [[12.874, 10.894, 11.993], [8.922, 12.37, 4.823], [6.202, 8.335, 11.263], [11.807, 0.809, 7.216], [2.588, 5.292, 5.737], [11.384, 3.847, 12.913], [7.61, 4.887, 7.461], [8.692, 8.896, 0.138], [11.025, 7.704, 10.321], [0.105, 0.738, 0.397], [5.514, 6.625, 0.731], [8.603, 5.534, 11.243], [0.368, 2.097, 10.104], [8.426, 4.707, 1.217], [4.735, 13.131, 8.909], [10.173, 3.539, 5.118], [11.263, 7.565, 2.696], [8.115, 1.016, 7.393], [2.376, 3.561, 2.259], [1.184, 12.211, 7.986], [8.821, 10.468, 7.942], [2.949, 3.23, 8.684], [11.78, 1.595, 10.775], [6.207, 4.892, 4.029], [9.401, 13.077, 10.08], [6.083, 3.068, 10.01], [5.539, 9.711, 2.457], [3.007, 1.276, 11.814], [1.479, 6.235, 0.26], [5.389, 3.111, 0.34], [1.129, 8.262, 10.072], [1.774, 8.103, 3.838], [12.697, 10.74, 4.543], [9.737, 12.487, 0.053], [12.52, 7.158, 6.34], [13.381, 1.19, 3.901], [3.743, 11.401, 11.948], [4.303, 7.314, 8.213], [3.142, 0.484, 5.165], [7.048, 8.524, 5.762], [6.99, 0.239, 2.172], [4.116, 10.804, 6.259], [6.73, 0.007, 12.174], [13.178, 4.049, 7.148], [2.223, 11.344, 2.765]]}}, "run_times": ["a learned potential's quench at 0.5 K/ps in LAMMPS, 4 melts to a run, 4 runs (400 atoms): 4,752 to 6,638 s each on 4 vCPUs (AMD EPYC, Intel Xeon).", "a learned potential's quench of 6 small cells in LAMMPS (78 atoms): 213 s on 4 vCPUs (AMD EPYC).", "r²SCAN-D3 relaxation, 6 runs (78 to 83 atoms): 299 to 525 s each on 16 vCPUs (Intel Xeon).", "r²SCAN-D3 single point, 6 runs (78 to 83 atoms): 12 to 27 s each on 16 vCPUs (AMD EPYC, Intel Xeon).", "HSE06 single point, 6 runs (78 to 83 atoms): 31 to 94 s each on 16 vCPUs (AMD EPYC, Intel Xeon)."]}